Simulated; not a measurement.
{"formula": "BaGa2As", "space_group": "Cm", "property": "optical response and colour of a metal", "method": {"name": "r²SCAN+rVV10", "program": "dft", "known_error": "In our tests on 21 metals, its reflectance near 633 nm missed the measured one by 4 percentage points in the median, but by 19 to 28 in copper, TiN and AuAl₂, and in an earlier test by 38 in VN."}, "notes": ["The spectrum is that of independent particles, without local fields or spin–orbit coupling. The free electrons' damping isn't calculated, but taken as 0.1 eV. The transitions between bands are smeared by 0.1 eV, and their lifetimes, which would smooth peaks and dips, are left out.", "A reflectance is a flat surface's at normal incidence, and the colour is that of its mirror reflection in daylight. They and ε are means over polarisations. The film is free-standing and has that mean ε, and the sunlight is AM1.5G. The sphere is far smaller than the wavelength, and a value for a range is a mean over photon energy."], "caution": "Some of these results are doubtful; see the notes after them.", "structure": {"cell": {"a": 11.807, "b": 4.318, "c": 8.753, "beta": 115.64}, "sites": [["Ba", "2a", 0, 0, 0], ["Ba", "2a", 0.0585, 0, 0.4934], ["Ga", "2a", 0.2569, 0, 0.8717], ["Ga", "2a", 0.3849, 0, 0.6729], ["Ga", "2a", 0.6383, 0, 0.8409], ["Ga", "2a", 0.7536, 0, 0.1869], ["As", "2a", 0.3806, 0, 0.1884], ["As", "2a", 0.7799, 0, 0.498]], "relaxed_in": "r²SCAN+rVV10", "starting_structure": "a calculated one from the Alexandria database"}, "values": {"unscreened_plasma_energy_of_free_electrons_eV": null, "polarisation_of_plasmon_and_onset": "none, as they are those of the mean ε", "lowest_plasmon_eV": null, "interband_onset_eV": null, "reflectance_percent": {"450 nm": 48, "550 nm": 48, "633 nm": 47, "650 nm": 47}, "permittivity_at_633_nm": {"ε1": 13, "ε2": 18}, "interband_ε2": {"0.5 eV": 11, "0.75 eV": 7.7, "1 eV": 12, "1.25 eV": 15, "1.5 eV": 18, "2 eV": 18, "3 eV": 18, "5 eV": 8.2}, "colour_CIELAB": {"L*": 74, "a*": 0, "b*": 0, "C*": 1}, "sunlight_absorbed_by_an_opaque_piece_percent": 54, "daylight_through_a_10_nm_film_percent": 24, "width_of_hyperbolic_range_eV": 0.0, "absorption_of_a_small_sphere_in_water_um2_per_um3": {"400 to 700 nm": 10, "700 to 1350 nm": 3.1}, "mean_interband_ε2_from_800_to_2500_nm": 12}, "ground_state": {"method": "r²SCAN+rVV10", "program": "dft", "energy_above_hull_meV_per_atom": 98, "magnetic_order": "none"}, "notes_on_the_results": {"notes": ["In this method it is a semimetal, whose few free carriers depend on how the Fermi level is smeared. Their plasma energy comes out about 1.3 eV (1.5 along b, 1.4 at 3° from a and 0.9 nearly perpendicular to the ab plane), which is too rough to count as a value, and the plasmon gets none either.", "Up to 8 eV, the mean ε₂ of the transitions between bands has a local peak of 19 at 2.9 eV. It is already over 1 at 0.3 eV, the lowest energy that is looked at, so no onset is given.", "At 633 nm, depending on the polarisation, the reflectance runs from 45 to 51%, a contrast of 6 points.", "The absorption of a small sphere of it in water has no strong, clear peak between 0.5 and 5 eV, but rises to 60 μm² per μm³ by 5 eV. The sphere's plasmon needs ε₁ near −3.5 and a small ε₂.", "From 3.31 eV to 4.16 eV, ε₁ is negative for one polarisation and positive for another. But to count as hyperbolic it has to be larger in size than ε₂ in both, and no such range is 0.05 eV wide. Within that stretch it comes nearest at 3.43 eV, where ε is −1.7 + 16i at 12° from c and 2.3 + 23i along b."]}, "run_times": {"this_property": ["r²SCAN+rVV10 single point with independent-particle optics (8 atoms, 288 k-points, 118 bands, k·p interpolation between the k-points): 92 s on 16 vCPUs (Intel Xeon)."]}}